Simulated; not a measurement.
{"formula": "Cs2Se3S2", "space_group": "C2/m", "property": "optical response and colour of a metal", "method": {"name": "r²SCAN+rVV10", "program": "dft", "known_error": "In our tests on 21 metals, its reflectance near 633 nm missed the measured one by 4 percentage points in the median, but by 19 to 28 in copper, TiN and AuAl₂, and in an earlier test by 38 in VN."}, "notes": ["The spectrum is that of independent particles, without local fields or spin–orbit coupling. The free electrons' damping isn't calculated, but taken as 0.1 eV. The transitions between bands are smeared by 0.1 eV, and their lifetimes, which would smooth peaks and dips, are left out.", "A reflectance is a flat surface's at normal incidence, and the colour is that of its mirror reflection in daylight. They and ε are means over polarisations. The film is free-standing and has that mean ε, and the sunlight is AM1.5G. The sphere is far smaller than the wavelength, and a value for a range is a mean over photon energy.", "The lowest plasmon is taken as the first energy at which ε₁ rises through zero with an ε₂ under 2, or under 5 if that zero is sharp."], "caution": "Some of these results are doubtful; see the notes after them.", "values": {"unscreened_plasma_energy_of_free_electrons_eV": 1.7, "least_unscreened_plasma_energy_over_polarisations_eV": 0.08, "polarisation_of_plasmon_and_onset": "in the direction in which the crystal conducts best", "lowest_plasmon_eV": null, "interband_onset_eV": null, "reflectance_percent": {"450 nm": 24, "550 nm": 23, "633 nm": 24, "650 nm": 25}, "permittivity_at_633_nm": {"ε1": 7.3, "ε2": 3.2}, "interband_ε2": {"0.5 eV": 0.47, "0.75 eV": 1.3, "1 eV": 2.1, "1.25 eV": 2.0, "1.5 eV": 2.1, "2 eV": 3.8, "3 eV": 4.0, "5 eV": 2.3}, "colour_CIELAB": {"L*": 56, "a*": -1, "b*": -1, "C*": 1}, "sunlight_absorbed_by_an_opaque_piece_percent": 73, "daylight_through_a_10_nm_film_percent": 58, "width_of_hyperbolic_range_eV": 0.79, "absorption_of_a_small_sphere_in_water_um2_per_um3": {"400 to 700 nm": 14, "700 to 1350 nm": 9.0}, "mean_interband_ε2_from_800_to_2500_nm": 1.7}, "structure": {"cell": {"a": 17.818, "b": 5.239, "c": 5.296, "beta": 101.37}, "sites": [["Cs", "4i", 0.3843, 0, 0.6668], ["Se", "2a", 0, 0, 0], ["Se", "4i", 0.231, 0, 0.0318], ["S", "4i", 0.1155, 0, 0.7958]], "relaxed_in": "r²SCAN+rVV10", "starting_structure": "a calculated one from the Alexandria database"}, "ground_state": {"method": "r²SCAN+rVV10", "program": "dft", "energy_above_hull_meV_per_atom": 79, "magnetic_order": "none"}, "notes_on_the_results": {"notes": ["The free electrons' plasma energy is 1.70 eV (2.9 along b, 0.7 along a and 0.1 perpendicular to the ab plane). The plasmon is given for light polarised in the direction in which the crystal conducts best. That polarisation's ε₁ first rises through zero at 1.44 eV, but with an ε₂ of 3.5 that is too damped to count as a plasmon. With such a loss a zero counts only if its width is under a fifth of its energy, and this one's width is 0.83 eV. That polarisation has no plasmon up to 18 eV.", "Up to 8 eV, the mean ε₂ of the transitions between bands has local peaks of 6.5 at 2.4 eV and 5.4 at 6.5 eV. For light polarised in the direction in which the crystal conducts best, the ε₂ of the transitions between bands is already over 1 at 0.3 eV, the lowest energy that is looked at, so no onset is given.", "At 633 nm, by axis, ε is 0.61 + 3.0i along b, 4.9 + 0.41i nearly perpendicular to the ab plane and 16 + 6.2i at 8° from a. Depending on the polarisation, the reflectance runs from 14 to 38%, a contrast of 24 points.", "Between 0.5 and 5 eV, a small sphere of it in water absorbs with its most prominent peak at 4.55 eV, where its cross-section for each volume is 35 μm² per μm³ and ε is −0.62 + 4.3i for the polarisation that absorbs most. The sphere's plasmon needs ε₁ near −3.5 and a small ε₂.", "From 0.3 eV, the lowest energy that is looked at, to 1.09 eV the crystal is hyperbolic: ε₁ is negative for one polarisation and positive for another, and in both larger in size than ε₂. The loss matters least at 0.57 eV, where ε is −33 + 5.0i along b and 4.2 + 0.05i perpendicular to the ab plane. Its upper end is set by the negative ε₁, and just beyond it ε is −3.9 + 3.9i along b.", "Its free electrons move almost only along one direction. Such a metal often opens a gap by a Peierls distortion, which needs a larger cell or less symmetry than the relaxation allows.", "The remaining notes are on the crystal's structure and ground state.", "The ground state's bands, in r²SCAN+rVV10, touch or overlap only slightly, and that functional can close a real gap."]}, "run_times": {"this_property": ["r²SCAN+rVV10 single point with independent-particle optics (7 atoms, 280 k-points, 140-point k-mesh for the optics, 104 bands, k·p interpolation between the k-points): 30 s on 16 vCPUs (Intel Xeon)."]}}